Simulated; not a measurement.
{"formula": "Sr2Au2In", "space_group": "P4/mbm", "property": "Mössbauer parameters", "of": {"nucleus": "197Au"}, "method": {"name": "r²SCAN", "program": "dft", "known_error": "Those of linear gold(I) were 11 to 38% too small, and those of square-planar gold(III) up to 1.9 mm/s off, most of all where the measured one is near zero."}, "notes": ["Spin–orbit coupling is left out, which can move the gradients at and beside Au and In. In our tests it moved some heavy elements' by next to nothing, and Bi's in Bi₂Se₃ by over half.", "The line was fitted to shifts from −1.47 to +2.45 mm/s, so one outside that range may be further off."], "values": {"sites": {"Au": {"isomer_shift_mm_per_s": null, "quadrupole_splitting_mm_per_s": 2.85, "Vzz_1e21_V_per_m2": 26.3, "asymmetry": 0.38, "Vzz_axis": "along c"}}}, "structure": {"cell": {"a": 8.167, "c": 4.172}, "sites": [["Sr", "4g", 0.1761, 0.6761, 0], ["Au", "4h", 0.3754, 0.8754, 0.5], ["In", "2b", 0, 0, 0.5]], "relaxed_in": "r²SCAN", "starting_structure": "a calculated one from the Alexandria database"}, "ground_state": {"method": "r²SCAN", "program": "dft", "energy_above_hull_meV_per_atom": 42, "magnetic_order": "none"}, "notes_on_the_results": {"notes": ["The parameters are for atoms at rest. Velocities are for the γ ray of 77.3 keV. The splitting has the sign of eQVzz, for the ground level's tabulated quadrupole moment Q of +547 mb (Stone, IAEA, INDC(NDS)-0833, 2021).", "At Au the isomer shift comes out as +6.51 mm/s.", "By Löwdin's projections in the DFT code, Au's d orbitals hold 9.70 electrons, and dxy + dx²−y² − (dxz + dyz)/2 − dz² is +0.01, with z along the axis of Vzz. These counts move charge from anions to cations, so they compare only between sites with like neighbours, and to about 0.03 electron. A positive imbalance makes Vzz more positive, but uneven p orbitals, which aren't counted, often outweigh it.", "The isomer shift is against a source in Pt, from the density at the nucleus by a straight line that is fitted to the measured shifts of 12 sites. It misses those by nearly a fifth of their range, so the shift isn't given as a value."]}, "run_times": {"this_property": ["r²SCAN single point with electric field gradients (10 atoms, 1,372 k-points): 49 s on 4 vCPUs (Intel Xeon).", "r²SCAN single point with electric field gradients on a coarser k-mesh as a check (10 atoms, 640 k-points): 62 s on 4 vCPUs (Intel Xeon).", "r²SCAN single point (10 atoms, 288 k-points): 30 s on 4 vCPUs (AMD EPYC).", "Together these used 9.4 vCPU-minutes."]}}